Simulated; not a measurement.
{"formula": "Cs3AgPd2F9", "space_group": "P-3m1", "property": "magnetic ground state among collinear orders", "method": {"name": "r²SCAN", "program": "dft", "known_error": "On oxides and halides that come out as metals without a U in our tests, it told rightly whether a magnet has a net moment or is an antiferromagnet in 25 of 44, and gave moments to 32 of 38 that have no magnetic order. Its competing phases and elements may have used any of our builds. Put on one zero, their energies agreed within 0.13 meV per atom in nine of ten, but about one magnetic run in fifty ended in another state."}, "notes": ["The moments are spins alone, and a site's is that within a sphere whose radius is about 0.4 of its atom's shortest bond.", "Without a U, r²SCAN can turn an insulating oxide or halide with moments into a metal.", "r²SCAN can give a metal moments that are too large, or that the real one lacks, and can choose the wrong order."], "caution": "Some of these results are doubtful; see the notes after them.", "values": {"magnetic_order": "antiferromagnetic", "kind_of_order_is_decided_in_this_method": true, "net_moment_μB_per_formula_unit": 0.0, "site_moments_μB": {"Ag": [0.21, -0.21], "Pd": [1.07, -1.07]}, "list_of_orders": [{"order": "the ground state's order (spins opposed in all of the Pd–Pd pairs at 4.35 Å and none at 6.32 Å)", "energy_meV_per_magnetic_atom": -40}, {"order": "spins opposed in 2/3 of the Pd–Pd pairs at 4.35 Å and 2/3 at 6.32 Å", "energy_meV_per_magnetic_atom": -19.2}, {"order": "parallel spins", "energy_meV_per_magnetic_atom": 0}, {"order": "spins opposed in 1/3 of the Pd–Pd pairs at 4.35 Å and 2/3 at 6.32 Å", "energy_meV_per_magnetic_atom": 5.0}]}, "structure": {"cell": {"a": 6.209, "c": 7.614}, "sites": [["Cs", "1a", 0, 0, 0], ["Cs", "2d", "1/3", "2/3", 0.3375], ["Ag", "1b", 0, 0, 0.5], ["Pd", "2d", "1/3", "2/3", 0.8388], ["F", "3e", 0.5, 0, 0], ["F", "6i", 0.1732, 0.8268, 0.6769]], "relaxed_in": "r²SCAN", "starting_structure": "a calculated one from the Alexandria database"}, "ground_state": {"method": "r²SCAN", "program": "dft", "energy_above_hull_meV_per_atom": 15}, "notes_on_the_results": {"notes": ["By their coarse meshes of k-points, the list's energies can be several meV off.", "Spins are opposed in all of the Pd–Pd pairs at 4.34 Å and in none at 6.21 Å. The spins form (001) layers 2.5 to 5.2 Å apart, two up and two down. The pairs that F bridges at over 140° are Pd–F–Pd at 4.34 Å (180°), all opposed; and Ag–F–Pd at 4.42 Å (180°), all opposed.", "This is the lowest state found from 11 collinear starts. The list's distances and energies, per Pd, are from rougher runs with fewer k-points, on the structure relaxed from parallel spins. With the two compared states relaxed and with the full k-points, this state lies 57 meV per Pd below parallel spins. The list leaves out further states, from +23 up.", "By our own fit to the orders' energies, the couplings compete. So a non-collinear order, which this search leaves out, may be lower.", "The Pd ions lie on a symmetry axis and, by a rough count from the net moment, may have their d level partly filled, and only parallel spins, which gained nothing by it, were started from a Jahn–Teller distortion that alternates from ion to ion. So r²SCAN could have missed a gap that needs such a distortion, or an order of the orbitals or charges.", "The ground state's Fermi level lies about 0.2 eV below a gap of about 1.0 eV, with 2 holes between them for every 30 atoms."]}}